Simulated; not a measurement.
{"formula": "Ca6PdAg2", "space_group": "Immm", "property": "Bader charges", "method": {"name": "r²SCAN, with Bader's analysis of the density", "program": "our DFT code", "known_error": "In our tests on over 100 crystals, our DFT code's and VASP's mean charges of an element differed by 0.01 e in the median, and by about 0.3 e at most, in perchlorates, where our DFT code's match a calculation with all the electrons."}, "notes": ["Sites are numbered by element in the order of the structure's list, and are given only where an element's atoms differ by 0.05 e or more.", "A Bader charge is not an oxidation state: in a salt it's usually smaller, and in an alloy it also counts how the atoms share the space.", "Our own script averages the atoms' charges, and gives any maximum of the density on a bond between two like atoms of a non-metal or metalloid to those atoms.", "Electrons between the atoms, as in an electride, count as an atom's unless the density has a maximum there."], "values": {"mean_charges_e": {"Ca": 1.12, "Pd": -2.58, "Ag": -2.09}, "charges_of_unlike_sites_e": {"Ca1": 1.01, "Ca2": 1.16, "Ca3": 1.2, "Pd1": -2.28, "Pd2": -2.88}, "mean_basin_volumes_Å3": {"Ca": 20.1, "Pd": 55.5, "Ag": 46.8}}, "structure": {"cell": {"a": 9.993, "b": 10.186, "c": 10.604}, "sites": [["Ca", "8l", 0, 0.1825, 0.2611], ["Ca", "8m", 0.3059, 0, 0.3384], ["Ca", "8n", 0.2637, 0.1692, 0], ["Pd", "2a", 0, 0, 0], ["Pd", "2c", 0.5, 0.5, 0], ["Ag", "4g", 0, 0.3191, 0], ["Ag", "4j", 0.5, 0, 0.1274]], "relaxed_in": "r²SCAN", "starting_structure": "a calculated one from the Alexandria database"}, "ground_state": {"method": "r²SCAN", "program": "our DFT code", "energy_above_hull_meV_per_atom": 87, "magnetic_order": "none"}, "run_times": {"this_property": ["Our DFT code, r²SCAN single point with Bader charges (18 atoms, 192 k-points): 37 s on 16 vCPUs (Intel Xeon)."]}}